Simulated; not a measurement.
{"formula": "NaCrZr2F11", "space_group": "C2/m", "property": "electric field gradients and quadrupole couplings", "method": {"name": "r²SCAN+U (U = 1 eV on Cr)", "program": "dft", "known_error": "In our tests on 74 crystals, none a known magnet or with a U, 83 quadrupole couplings lay typically 10% from the measured ones, but small ones can be far off, and in four salts with nearly degenerate d orbitals Fe's Mössbauer splittings were mostly 1.6 to 3 times too large."}, "notes": ["The gradients are for atoms at rest. Vzz is the tensor's principal value of largest size. A coupling is the size of eQVzz/h, for the isotope's tabulated quadrupole moment Q (Stone, IAEA, INDC(NDS)-0833, 2021). A site's number counts its element's sites in the structure's order.", "The gradients are those of the magnetic state, whose order, uneven filling of the orbitals or slight distortion can give a site a gradient or an asymmetry that the structure's symmetry forbids. Where it makes a site's atoms differ, the largest is given. An NQR line leaves out the hyperfine field of that order, which would split it.", "The remaining notes are on the crystal's structure and ground state.", "In our tests on five chlorides and bromides, the gap in r²SCAN with a U was up to 1.5 eV too narrow. We have tested no fluoride, whose gap may be several eV too narrow.", "r²SCAN+U can choose the wrong magnetic order, or give one to a crystal that really has none."], "caution": "The crystal's structure or ground state is in some doubt; see the notes after the results.", "values": {"sites": {"Na": {"Vzz_1e21_V_per_m2": 1.71, "asymmetry": 0.35, "Vzz_axis": "at 90° to its shortest bond (to F)", "isotope": "23Na", "quadrupole_coupling_size_MHz": 4.3, "highest_NQR_line_MHz": 2.2}, "Cr": {"Vzz_1e21_V_per_m2": 11.5, "asymmetry": 0.06, "isotope": "53Cr", "quadrupole_coupling_size_MHz": 41.9, "highest_NQR_line_MHz": 20.9}, "Zr": {"Vzz_1e21_V_per_m2": 7.29, "asymmetry": 0.07, "isotope": "91Zr", "quadrupole_coupling_size_MHz": 31.0, "highest_NQR_line_MHz": 9.3}, "F1": {"Vzz_1e21_V_per_m2": 9.09, "asymmetry": 0.62}, "F2": {"Vzz_1e21_V_per_m2": 4.83, "asymmetry": 0.24}, "F3": {"Vzz_1e21_V_per_m2": 7.87, "asymmetry": 0.16}, "F4": {"Vzz_1e21_V_per_m2": 2.78, "asymmetry": 0.13}, "F5": {"Vzz_1e21_V_per_m2": 6.61, "asymmetry": 0.17}}}, "structure": {"cell": {"a": 9.12, "b": 6.821, "c": 7.86, "beta": 116.66}, "sites": [["Na", "2a", 0, 0, 0], ["Cr", "2c", 0, 0, 0.5], ["Zr", "4i", 0.4929, 0, 0.7653], ["F", "2d", 0, 0.5, 0.5], ["F", "4g", 0, 0.3307, 0], ["F", "4i", 0.2413, 0, 0.6529], ["F", "4i", 0.2679, 0, 0.1078], ["F", "8j", 0.0245, 0.2113, 0.3096]], "relaxed_in": "r²SCAN+U (U = 1 eV on Cr)", "starting_structure": "a calculated one from the Open Quantum Materials Database"}, "ground_state": {"method": "r²SCAN+U", "program": "dft", "energy_above_hull_meV_per_atom": 14, "magnetic_order": "antiferromagnetic"}, "notes_on_the_results": {"notes": ["The remaining notes are on the crystal's structure and ground state.", "The lowest calculated mixture of competing phases rests on the fitted energy of Cr, with which that metal's compounds are usually off by 0.1 eV for each of its atoms, and seldom by over 0.3. Alloys and other metal-rich compounds of Cr are left out in r²SCAN+U, and one of them might lower the mixture.", "The electrons with a U may settle in several states, and this is the lowest that a search found in this cell."]}, "run_times": {"this_property": ["r²SCAN+U single point with electric field gradients (30 atoms, 96 k-points, spin-polarised): 1.8 min on 16 vCPUs (Intel Xeon)."]}}